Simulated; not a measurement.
{"film": "amorphous In–Zn oxide (In:Zn = 1:3)", "defect": "two H in an oxygen vacancy", "series": "Pairs of H in oxygen vacancies in amorphous In–Zn oxide (In:Zn = 1:3), from site to site", "method": "Plane-wave PAW DFT in our DFT code, at the one k-point (¼, ¼, ¼) and at the film's own fixed lattice. r²SCAN found the structures, with the middle of a smooth cutoff at 330 eV in the searches and then at 540 eV. HSE06, DD-PBE0 and HISS are single points at those structures, at 510 eV. DD-PBE0 has 1/ε∞ = 0.252 of exact exchange, by the film's calculated ε∞, and HISS is a double range-separated hybrid. An even number of electrons was relaxed without spin, and then tested for a lower magnetic state in r²SCAN, but in the hybrids only at saddles with a narrow gap. \"HSE06, relaxed\" is no single point, but has each structure converged again in HSE06. At each charge DFT relaxed starting structures about the site, and for a full shell that stayed there a learned potential proposed more. The lowest form at the site was taken, which needn't be the lowest in the cell. Where hops were searched, it then settled, step by step, into any lower minimum that it reaches with its electrons kept, either over less than 0.2 eV or, if that minimum is no hop away, by a way no higher than its lowest hop. Values are for the settled form unless they say otherwise. At charge 0 only forms with both H on metals were searched, and others may lie lower. At +2, which was searched less widely, the pair is H₂, or one H on metal with a hydroxyl near it. A formation energy has the Fermi level at the conduction edge, counts O from ½O₂ and H from ½H₂ at rest, and has Kumagai and Oba's correction for a charge's images. A level (q/q′) is the Fermi level at which those charges tie. Levels are counted from the same method's conduction edge in the perfect cell, with its atoms at rest, so a negative one is in the gap and a positive one in the band. That edge is at Γ, from a 2×2×2 mesh. Electrons that spread over more than a quarter of the atoms are the band's, and give no value. Atoms' shares and charges, lengths and harmonic wavenumbers are r²SCAN's. A free energy adds the ideal gas and three modes for each atom that comes or goes, and no other change in the film's vibrations or edges. To see whether the glass itself had relaxed, each full shell's form was undone, with any missing O put back in the best of up to 25 holes. A form one hop away wasn't, and may include such a gain. It's the end of one of the lowest few hops, and others may end lower. In, Ga and Zn count as bonded to O within 2.65, 2.35 and 2.5 Å, and to H within 2.45, 2.2 and 2.25. A bond to O is broken or made if it passes that by 0.15 Å on both sides. Coordinates are in Å from the O, the vacant site, the H or the middle of two H.", "film's_making": "The film is modelled by 7 cubic, periodic and stoichiometric cells of 153 atoms, with no surface and no hydrogen of their own. A learned potential cooled each from a melt, at 30 K/ps from 1,900 to 700 K, at no pressure. Most compositions were cooled more slowly, but those like this one then tend to crystallise. 3 more of this film's cells were dropped for beginning to crystallise. r²SCAN relaxed the cells to zero pressure, though a cube keeps a shear stress of about 1 GPa, and aged them: it put a vacancy (neutral, and +2) or a proton at each O, or a hydride beside each metal atom, relaxed, undid that and relaxed again, and kept any form that was over 0.04 eV lower with no O–O or metal–metal bond. A wider search can still find lower ones. A sputtered or ALD film isn't made so, and its structure may differ.", "known_errors": "At 34 sites r²SCAN's search was repeated with twice the effort and another seed. Of their 60 forms, 49 kept their energy within 0.05 eV. Seven came out lower, by up to 0.4 eV (about 30% of r²SCAN's gap), and four higher, by up to 0.75. Forms in five compositions were relaxed again in cells eight times as large, in r²SCAN at the lower cutoff and with no new search. Some bare vacancies then gave their electrons to the band, and fell by 0.4 to 1.5 eV (30% of r²SCAN's gap or more), so the small cell can hold forms that a film wouldn't. They were all three neutral ones whose filled level lay within 0.3 eV of the conduction edge, three of 13 from there to 0.7, and seven of nine at +1 within 0.6, but none of 13 deeper forms. With electrons kept at the defect, 39 levels moved by 0.05 eV (root mean square; 4% of that gap), and 81 formation energies by 0.06, but 20 others, in which more than five atoms move over 0.5 Å, by 0.18 (15%). At the same structures, 16 r²SCAN levels differed in VASP by 0.04 eV, and 40 formation energies by 0.07 (root mean squares; 3 and 5% of the gap). From each method's conduction edge, 29 levels lay on average 0.57 eV higher in r²SCAN than in the RPA with G₀W₀'s edge, and 0.40 higher in HSE06 (19 and 14% of G₀W₀'s gap). DD-PBE0's and HISS's differed from the RPA's by 2 and 5% of it (root mean squares), though their gaps are 17% wider.", "lab_check": "We found no measured thermodynamic level or formation energy of this defect in an amorphous film, so those and their trends with composition are unchecked. HSE06's gap of amorphous InGaZnO₄ is 21% under measured ones, and DD-PBE0's and HISS's are 8 to 9% over.", "cell": {"atoms": "In18 Zn54 O81", "side_Å": 12.27, "film's_density_g/cm³": 6.03}, "site": "cell 2, site 141 (InZn3), an O that was chosen at random, apart from its cell's others", "that_O_in_the_perfect_film": {"its_metals_(and_how_many_O_each_has)": "Zn at 1.95 Å (4 O), Zn at 1.98 Å (4 O), Zn at 2.01 Å (4 O), In at 2.22 Å (6 O)", "Bader_charge_e": -1.27, "electron's_potential_energy_over_the_mean_at_O_eV": -0.54, "atoms_within_3.5_Å_xyz": "O 0.00 0.00 0.00; Zn 0.16 1.84 0.64; Zn -1.97 -0.02 -0.09; Zn 0.53 -1.52 1.21; In 1.39 0.05 -1.73; O 2.88 -0.45 -0.34; O -2.30 -0.11 1.91; Zn 2.72 0.32 1.42; O 0.27 -1.61 -2.71; O 2.01 2.14 1.38; O -2.70 1.47 -1.10; O 1.81 -0.97 2.59; O 0.23 1.44 -2.99; O 1.21 -3.12 0.27; O -0.14 3.36 -0.53; O -3.05 -1.40 -0.97"}, "cell's_gap_eV": {"r²SCAN": 0.87, "HSE06": 1.97, "DD-PBE0": 2.68, "HISS": 2.86, "HSE06, relaxed": 2.02}, "calculated_static_permittivity_in_the_correction": 13.3, "charges": [{"charge": "+2", "starting_structures": "31", "hydrogen_is": "one H on metal and a hydroxyl", "hydrogen": [{"nearest_O_Å": 2.943, "its_metals": "Zn at 1.69 Å (3 O), Zn at 1.70 Å (3 O), In at 2.44 Å (5 O)", "other_H_Å": 3.326, "Bader_charge_e": -0.44}, {"nearest_O_Å": 1.012, "next_O_Å": 1.62, "between_those_O_Å": 2.59, "nearest_O's_metals": "Zn at 1.98 Å (3 O), In at 2.18 Å (5 O), Zn at 2.21 Å (5 O)", "other_H_Å": 3.326, "Bader_charge_e": 0.63}], "from_the_chosen_site_Å": 2.17, "film's_change": {"furthest_move": "Zn by 1.93 Å", "move_over_0.5_Å": "3 Zn and 2 O", "bonds_broken": "5 Zn–O", "bonds_made": "1 In–O and 2 Zn–O"}, "atoms_within_3.5_Å_xyz": "Zn 0.74 -0.01 1.26; O 0.43 1.49 0.00; H 0.40 -1.51 0.57; H -0.40 1.51 -0.57; Zn -1.23 -1.92 0.78; O 1.09 -0.48 -2.29; Zn -0.81 -0.23 -2.60; O -1.32 1.54 -1.90; In 1.84 1.39 -1.66; O -2.73 -0.72 0.53; O -0.04 0.92 2.76; In 2.20 -1.84 -1.05; Zn 0.13 2.69 1.83; O 2.56 0.25 2.04; Zn -2.91 1.01 1.35; O 3.28 0.14 -0.72", "H's_wavenumbers_cm⁻¹": [2825, 1346, 1126, 1114, 1038, 543], "formation_energy_eV": {"r²SCAN": 2.59, "HSE06": 2.81, "DD-PBE0": 3.44, "HISS": 3.67, "HSE06, relaxed": 2.85}, "of_which_the_images'_correction_in_r²SCAN_eV": 0.43, "to_add_for_a_free_energy_eV": {"for its O, against 0.2 bar of O₂": {"100 °C": -0.39}, "for its H, against 0.05 bar of H₂": {"100 °C": 0.73}, "note": "Those two gases can't be in equilibrium together. In H₂, water sets a far lower potential for O, which wasn't calculated."}}, {"charge": "+1", "starting_structures": "2, of which 1 gave electrons to the conduction band", "hydrogen_is": "two H on metals", "hydrogen": [{"nearest_O_Å": 2.763, "its_metals": "Zn at 1.63 Å (3 O), Zn at 1.86 Å (3 O), In at 2.30 Å (5 O)", "other_H_Å": 1.976, "Bader_charge_e": -0.38}, {"nearest_O_Å": 2.662, "its_metals": "Zn at 1.68 Å (3 O), Zn at 1.78 Å (3 O)", "other_H_Å": 1.976, "Bader_charge_e": -0.29}], "from_the_chosen_site_Å": 0.49, "film's_change": {"furthest_move": "O by 0.33 Å", "bonds_made": "1 Zn–O"}, "formation_energy_eV": {"r²SCAN": 5.15, "HSE06": 5.71, "DD-PBE0": 6.05, "HISS": 6.58}, "of_which_the_images'_correction_in_r²SCAN_eV": 0.1}, {"charge": "0", "starting_structures": "39", "hydrogen_is": "two H on metals", "hydrogen": [{"nearest_O_Å": 2.77, "its_metals": "Zn at 1.58 Å (3 O), In at 1.99 Å (5 O), Zn at 2.23 Å (3 O)", "other_H_Å": 2.15, "Bader_charge_e": -0.44}, {"nearest_O_Å": 2.739, "its_metals": "Zn at 1.64 Å (3 O), Zn at 1.70 Å (3 O)", "other_H_Å": 2.15, "Bader_charge_e": -0.44}], "from_the_chosen_site_Å": 0.38, "film's_change": {"furthest_move": "Zn by 0.24 Å"}, "atoms_within_3.5_Å_xyz": "H 0.36 0.97 -0.28; H -0.36 -0.97 0.28; Zn -1.65 0.12 0.14; Zn 0.69 -1.46 1.43; In 1.66 0.37 -1.66; Zn 0.52 2.23 0.66; O 0.51 -1.33 -2.47; O -2.07 0.13 2.12; O 2.94 -0.30 -0.16; O -2.36 1.67 -0.86; O -2.88 -1.15 -0.81; Zn 0.77 -2.84 -1.30; Zn 2.89 0.57 1.57; O 1.46 -3.03 0.50; O 1.96 -0.73 2.72; O 0.53 1.72 -2.94; In -1.72 -1.63 -2.52", "H's_wavenumbers_cm⁻¹": [1717, 1648, 956, 854, 655, 523], "formation_energy_eV": {"r²SCAN": 4.2, "HSE06": 4.11, "DD-PBE0": 4.11, "HISS": 4.32, "HSE06, relaxed": 4.1}, "to_add_for_a_free_energy_eV": {"for its O, against 0.2 bar of O₂": {"100 °C": -0.39}, "for its H, against 0.05 bar of H₂": {"100 °C": 0.62, "250 °C": 0.86}, "note": "Those two gases can't be in equilibrium together. In H₂, water sets a far lower potential for O, which wasn't calculated."}}], "level_(+2/0)_from_the_conduction_edge_eV": {"r²SCAN": 0.81, "HSE06": 0.65, "DD-PBE0": 0.34, "HISS": 0.33, "HSE06, relaxed": 0.63}, "stable_charge_at_the_conduction_edge,_before_any_hop": {"r²SCAN": "+2", "HSE06": "+2", "DD-PBE0": "+2", "HISS": "+2", "HSE06, relaxed": "+2"}, "those_methods_agree_on_it": true, "formation_energy_of_this_site's_vacancy_with_no_H,_before_any_settling_elsewhere,_by_charge_eV": {"+2": {"r²SCAN": 4.63, "HSE06": 4.95, "DD-PBE0": 5.6, "HISS": 6.16}, "0": {"r²SCAN": 4.17, "HSE06": 4.01, "DD-PBE0": 4.03, "HISS": 4.46, "HSE06, relaxed": 4.01}}, "energy_of_filling_it_from_H₂,_for_each_H,_with_electrons_at_the_conduction_edge_eV": {"from charge 0 to 0": {"r²SCAN": 0.02, "HSE06": 0.05, "DD-PBE0": 0.04, "HISS": -0.07, "HSE06, relaxed": 0.05}, "from charge +2 to 0": {"r²SCAN": -0.22, "HSE06": -0.42, "DD-PBE0": -0.74, "HISS": -0.92}}, "notes": ["At charge +1, relaxing in HSE06 led to another structure, with a move of 1.6 Å, so that has no value."], "note_on_the_runs": "A run of rough relaxations has up to four, with the time of all and the steps of the longest.", "run_times": ["rough r²SCAN relaxations of a search, in our DFT code, 29 runs (153 to 154 atoms): 42 to 928 s each on 8 vCPUs (AMD EPYC, Intel Xeon).", "relaxations with a learned potential, and not DFT, 2 runs (154 atoms): 5 to 6 s each on one shared H100.", "r²SCAN relaxation and single point, in our DFT code, 5 runs (153 to 154 atoms): 160 to 258 s each on 8 vCPUs (AMD EPYC).", "single points in HSE06, DD-PBE0, HISS, with the search for lower states, in our DFT code, 4 runs (153 to 154 atoms): 33 to 130 s each on one H200.", "HSE06 relaxation and single point, in our DFT code, 4 runs (153 to 154 atoms): 18 to 72 s each on one H200.", "r²SCAN force constants by finite differences, in our DFT code, 3 runs (153 to 154 atoms): 167 to 531 s each on 8 vCPUs (AMD EPYC).", "the molecule O₂ in each method, in our DFT code (2 atoms): 72 s on one H200.", "the molecule H₂ in each method, in our DFT code (2 atoms): 55 s on one H200.", "r²SCAN relaxation and single point, in our DFT code (153 atoms): 11 s on one H200.", "single points in r²SCAN, HSE06, DD-PBE0, HISS, with the search for lower states, in our DFT code (153 atoms): 89 s on one H200.", "single points in HSE06, with the search for lower states, in our DFT code (153 atoms): 28 s on one H200."]}